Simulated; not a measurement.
{"formula": "Zn4MnSe5", "space_group": "Cm", "property": "lattice thermal conductivity", "of": {"temperature_K": 600}, "method": {"name": "the phonons' Boltzmann equation with three-phonon, four-phonon and isotope scattering but none by spins, and wave-like tunnelling between branches, on forces from r²SCAN", "program": "The DFT code, phono3py 4.13 and FourPhonon 1.3, with our own scripts for the force constants", "known_error": "In our tests near 300 K, some in PBEsol, crystals that were too anharmonic for this method or had imaginary modes came out at 0.3 to 4 times the measured value."}, "notes": ["The crystal is taken as perfectly ordered, and any mixing of its elements on one kind of site, as in a solid solution, would usually lower the conductivity, and greatly if their masses differ widely.", "An element's sites are numbered in the order in which the structure lists them.", "Wavevectors q are in the reciprocal axes of the conventional cell.", "The remaining notes are on the crystal's structure and ground state.", "r²SCAN can choose the wrong magnetic order, or give one to a crystal that really has none."], "caution": "Some of these results are doubtful; see the notes after them.", "values": {"conductivity_W_per_m_K": null}, "structure": {"cell": {"a": 13.385, "b": 4.019, "c": 9.894, "beta": 119.38}, "sites": [["Zn", "2a", 0, 0, 0], ["Zn", "2a", 0.1997, 0, 0.796], ["Zn", "2a", 0.4029, 0, 0.6061], ["Zn", "2a", 0.6043, 0, 0.4028], ["Mn", "2a", 0.8019, 0, 0.2009], ["Se", "2a", 0.0069, 0, 0.2525], ["Se", "2a", 0.1967, 0, 0.0423], ["Se", "2a", 0.4002, 0, 0.8525], ["Se", "2a", 0.6002, 0, 0.6486], ["Se", "2a", 0.8041, 0, 0.4582]], "relaxed_in": "r²SCAN", "starting_structure": "a calculated one from the Materials Project"}, "ground_state": {"method": "r²SCAN", "program": "dft", "energy_above_hull_meV_per_atom": 7, "magnetic_order": "antiferromagnetic"}, "notes_on_the_results": {"notes": ["The conductivity isn't settled, since in displacements as large as thermal motion's at 600 K the cubic forces are 31.0% of the harmonic ones, and we trust force constants of the lattice at rest only up to 30%. Its phonons' widths are on average 2.9% of their frequencies. The fitted force constants give no imaginary phonon.", "The solution itself came to 5.45 W/(m K), as a mean over directions. That and the figures below may be far off, and count as no values. In our tests, crystals that were too anharmonic mostly came out at 0.4 to 0.9 times their measured conductivities, but CuI at 4 times. The force constants were fitted to the forces in 70 randomly displaced supercells, with Born charges found by perturbation theory with PBEsol+U, on the crystal as relaxed in that, with a U of 3.9 eV on Mn.", "By direction, the solution came to 5.41 W/(m K) along a, 5.70 along b and 5.36 along c, and its principal values are 5.20, 5.45 and 5.70. The lowest lies 25° from the normal to a and b.", "The forces are those of the antiferromagnetic state that was calculated, at 0 K. Its spins then have less symmetry than the crystal, so the fit averages the force constants over their domains, and misses the harmonic forces by 0.7%. Heat that the spins carry is left out, and so is their scattering of phonons. That scattering would lower the lattice's part, above all where the spins are disordered. In our test at 300 K, MnF₂, MnO and MnTe, and NiO and Fe₂O₃ with a U, came out at 0.7 to 1.4 times their measured conductivities, but Cr₂O₃ at 3.4 times.", "The heat capacity is 1.76 MJ/(m³ K). In displacements as large as classical thermal motion's, the cubic forces are 31% of the harmonic ones. The strongest bonds set that figure, which says little of a loosely held atom. Over all the modes, most of which carry little heat, the phonons' widths are on average 2.9% of their frequencies, and would be 1.4% without four-phonon scattering. Four-phonon collisions make 27% of the scattering of those that carry the heat.", "Half of the heat is carried by phonons below 37 cm⁻¹, and nine tenths below 99, in a spectrum that reaches 249. Half is carried by free paths of over 66 nm, in modes that hold 0.93% of the heat capacity. Half is carried by phonons that are faster than 2.3 km/s, and half by those that live longer than 28 ps. These medians follow whichever modes still carry the heat, so more scattering can raise them.", "By frequency, in steps of 20 cm⁻¹ from zero, the shares of the heat are 12, 42, 18, 10, 7, 4 and 2%, with 4% above 140. By branch, counted from the lowest at each wavevector, the first 6 carry 27, 23, 22, 2, 2 and 2%, and the other 24 together 22%.", "These are the 8 modes with the largest shares of the heat on this mesh of 1,050 wavevectors, each with its number of equivalent wavevectors, its frequency, speed and lifetime, and their joint share: branch 3 at q = (1/5, 1/15, −1/7), ×4, 32 cm⁻¹, 4.0 km/s, 72 ps, 2.4%; branch 3 at q = (0, 1/15, 0), ×2, 24 cm⁻¹, 4.3 km/s, 90 ps, 2.1%; branch 3 at q = (0, 0, 1/7), ×2, 24 cm⁻¹, 4.4 km/s, 92 ps, 2.1%; branch 3 at q = (1/5, 0, −1/7), ×2, 26 cm⁻¹, 4.4 km/s, 90 ps, 2.1%; branch 3 at q = (1/5, 0, 0), ×2, 26 cm⁻¹, 4.6 km/s, 75 ps, 1.9%; branch 3 at q = (0, 1/15, 1/7), ×4, 35 cm⁻¹, 4.5 km/s, 42 ps, 1.7%; branch 3 at q = (1/5, 1/15, 0), ×4, 35 cm⁻¹, 4.4 km/s, 43 ps, 1.7%; branch 2 at q = (1/5, 0, 0), ×2, 12 cm⁻¹, 2.2 km/s, 210 ps, 1.2%. The modes nearest Γ also stand for the longer waves that the mesh misses, so their shares, and those of the lowest frequencies, depend on the mesh. The four-phonon rates are sampled at random, so the lifetime and share of a mode that is scattered mostly that way can be far off.", "It would be 42% higher without four-phonon scattering, 1% higher with one isotope of each element, and 1% lower by relaxation times, which treat every collision as resisting the flow. Tunnelling between modes gives 4% of it, or 0.24 W/(m K), which is left out of the shares of the heat above. Our own correction for the longest sound waves, which phono3py's mesh samples poorly, gives 11% of the conductivity. In grains of 100 nm, whose walls scatter every phonon, it is 3.26 W/(m K), or 60% as much. That includes 0.24 W/(m K) of tunnelling, which was calculated again with the walls' scattering added to the modes' widths. Of the heat in those grains, tunnelling aside, half is carried below 54 cm⁻¹ and nine tenths below 116, and the lowest three branches carry 55%. With tunnelling, the conductivity within such a grain is 3.19 W/(m K) along a, 3.52 along b and 3.16 along c. Tunnelling isn't calculated again for the mean values without four-phonon scattering and with one isotope of each element, but is held at 0.24 W/(m K).", "By the fitted force constants, the lowest optical mode at Γ is 58 cm⁻¹, moving the atoms mostly along b, with 51% of its kinetic energy on Se (33% on Se2), 26% on Mn and 23% on Zn (12% on Zn4); and the lowest mode of the waves that double the cell, at q = (0, 0, 1/2), is 39 cm⁻¹, moving the atoms mostly along b, with 50% of its kinetic energy on Se (18% on Se4 and 15% on Se5) and 48% on Zn (18% on Zn2 and 16% on Zn3). Under 40 cm⁻¹ the fit can be off by tens of cm⁻¹, and can hide a weak instability. A mode can be low because its atoms are heavy, so these shares needn't show which atom is held most loosely.", "A separate calculation of its harmonic spectrum, by frozen waves, found no imaginary mode at its own wavevectors.", "The remaining notes are on the crystal's structure and ground state.", "Without a U, the gap in r²SCAN of a compound with moments on an open d shell can be several times too narrow."]}, "run_times": {"this_property": ["Drawing of randomly displaced supercells: 2 s on 4 vCPUs (AMD EPYC).", "r²SCAN single point, 74 runs (spin-polarised): from 20 s (60 atoms, 4 k-points) to 2.5 min (100 atoms, 12 k-points) on 16 vCPUs (AMD EPYC), summing to 72 min.", "PBEsol+U single point, 2 runs (20 atoms, spin-polarised): 22 s (36 k-points) and 53 s (96 k-points) on 16 vCPUs (AMD EPYC).", "PBEsol+U relaxation (20 atoms, 36 k-points, spin-polarised, 4 steps): 24 s on 16 vCPUs (AMD EPYC).", "PBEsol+U single point with band energies, 2 runs (20 atoms, 96 k-points, spin-polarised): 33 s (bands at 7 k-points) and 68 s (bands at 92 k-points) on 16 vCPUs (AMD EPYC).", "PBEsol+U DFPT permittivity and Born charges with their ground state (20 atoms, 60 k-points, 120-point k-mesh for the density and further k-points of its own for the field's response, spin-polarised): 6.8 min on 32 vCPUs (AMD EPYC).", "phono3py and FourPhonon, phonon Boltzmann transport with three-phonon scattering and randomly sampled four-phonon processes, after a fit of force constants to given forces (10 atoms, 1,050 three-phonon q-points): 8.4 min on 16 vCPUs (AMD EPYC).", "Together these used 26 vCPU-hours."]}}